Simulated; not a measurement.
{"formula": "BiMg2CrO6", "space_group": "Cmcm", "property": "band gap", "method": {"name": "HSE06, without phonons or spin–orbit coupling, but for the values that name the coupling", "program": "dft", "known_error": "In our tests on 44 magnetic insulators of 3d metals, HSE06 missed the measured gap, mostly an edge of absorption, by 0.7 eV on average, and was usually too wide."}, "notes": ["The least direct gap is taken within one spin.", "HSE06 can hold up moments and open a false gap in a compound that is really a metal, as many with one d electron or a mixed valence are.", "That is with the moments along c, and is only an estimate, since a magnet's band edges may be other states in the two methods.", "Coordinates of k are in the reciprocal axes of the conventional cell.", "The remaining notes are on the crystal's structure and ground state.", "r²SCAN+U can choose the wrong magnetic order, or give one to a crystal that really has none."], "caution": "The crystal's structure or ground state is in some doubt; see the notes after the results.", "values": {"band_gap_eV": 1.87, "gap_type": "indirect", "valence_top_at": "zone-boundary point k = (0, 1, 0)", "conduction_bottom_at": "Γ", "least_direct_gap_eV": 1.9, "least_direct_gap_at": "Γ", "band_gap_with_spin_orbit_eV": 1.87, "sizes_of_the_largest_moments_within_atomic_spheres_μB": {"Cr": 0.77}}, "structure": {"cell": {"a": 7.923, "b": 12.336, "c": 5.4}, "sites": [["Bi", "4c", 0, 0.0928, 0.25], ["Mg", "8g", 0.1936, 0.4112, 0.25], ["Cr", "4c", 0, 0.6974, 0.25], ["O", "8e", 0.1687, 0, 0], ["O", "8f", 0, 0.3843, 0.0073], ["O", "8g", 0.1695, 0.7781, 0.25]], "relaxed_in": "r²SCAN+U (U = 1 eV on Cr)", "starting_structure": "a calculated one from the Open Quantum Materials Database"}, "ground_state": {"method": "r²SCAN+U", "program": "dft", "energy_above_hull_meV_per_atom": 58, "band_gap_eV": 0.17, "band_gap_with_spin_orbit_eV": 0.17, "magnetic_order": "ferromagnetic", "kind_of_order_is_decided_in_this_method": false}, "notes_on_the_results": {"notes": ["Both edges belong to the majority spin.", "Spin–orbit coupling doesn't change the gap in r²SCAN+U on this structure, and so is taken not to change HSE06's.", "The coupling changes the ground state's gap, and its direct gaps on average, by so little that the bands are taken not to be inverted by it.", "The remaining notes are on the crystal's structure and ground state.", "The magnetic order is undecided, since the lowest states are too close to rank with confidence.", "The gap depends on the order: in r²SCAN+U and on the same k-points, another state, with opposed spins and no net moment, has a gap that is 0.13 eV wider."]}, "run_times": {"this_property": ["HSE06 single point with band energies, 2 runs (20 atoms, 36 k-points, spin-polarised): 94 s (bands at 4 k-points) and 96 s (bands at 5 k-points) on 16 vCPUs (AMD EPYC)."]}}